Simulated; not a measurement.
{"formula": "HgSe", "space_group": "F-43m", "property": "relaxed structure and formation energy", "method": {"name": "r²SCAN+rVV10", "program": "our DFT code", "known_error": "On compounds with a large volume per atom in our tests, it missed measured formation enthalpies by 0.06 eV per atom and volumes by 1.7% on average. Its competing phases and elements may have used any of our builds. Put on one zero, their energies agreed within 0.13 meV per atom in nine of ten, but about one magnetic run in fifty ended in another state."}, "notes": ["A learned potential took the relaxation's first steps, and DFT finished it. No distortion of lower symmetry was looked for, except any that an order of spins or orbitals brings, so the crystal may be unstable against one.", "The values with spin–orbit coupling rest on a further run, with no atom moved. All the others leave it out. In our tests on six compounds, our DFT code and VASP differed by 0.01 eV per atom on average in the coupling's effect on the formation energy.", "The hull is built from a list of measured and predicted phases of these elements, in the same method. Most of those were relaxed by a learned potential and then loosely by DFT, which in a few left the potential's cell as it was.", "A real form can lie above another if it is made at high pressure or temperature. DFT can also misrank two forms, as r²SCAN puts rutile above anatase, and hcp Co above bcc."], "caution": "Some of these results are doubtful; see the notes after them.", "structure": {"cell": {"a": 6.145}, "sites": [["Hg", "4a", 0, 0, 0], ["Se", "4c", 0.25, 0.25, 0.25]], "relaxed_in": "r²SCAN+rVV10", "before_relaxation": {"source": "a measured one from the Crystallography Open Database", "space_group": "F-43m", "cell": {"a": 6.084}, "sites": [["Hg", "4a", 0, 0, 0], ["Se", "4c", 0.25, 0.25, 0.25]]}}, "values": {"formation_energy_eV_per_atom": -0.229, "energy_above_hull_meV_per_atom": 24, "cohesive_energy_eV_per_atom": 1.95, "band_gap_eV": 0.0, "states_at_fermi_level_per_eV_per_atom": 0.007, "unenhanced_sommerfeld_coefficient_mJ_per_K2_per_mol_of_atoms": 0.018, "density_g_per_cm3": 8.0, "volume_Å3_per_atom": 29.0, "magnetic_order": "none", "formation_energy_with_spin_orbit_eV_per_atom": -0.242, "band_gap_with_spin_orbit_eV": 0.0, "states_at_fermi_level_with_spin_orbit_per_eV_per_atom": 0.0, "dimensions_of_bonding": 3, "is_polar": false, "nearest_neighbours_Å": {"Hg–Se": 2.66}, "neighbours": {"Hg": "4 Se at 2.66 Å [HgSe₄ tetrahedron]", "Se": "4 Hg at 2.66 Å"}, "lowest_mixture_of_other_formulas": [{"formula": "Hg2Se", "space_group": "C2/c", "share_of_atoms": 0.5, "formation_energy_eV_per_atom": -0.123, "structure_is_from": "our own calculations"}, {"formula": "HgSe2", "space_group": "Pa-3", "share_of_atoms": 0.5, "formation_energy_eV_per_atom": -0.07, "structure_is_by_analogy": true}], "energy_above_that_mixture_meV_per_atom": -133}, "measured": ["Measured at an unlisted temperature: a = 6.084 Å (Earley, American Mineralogist 35, 337, 1950; COD 9000047). The relaxed volume is 3.0% larger.", "The measured enthalpy of formation is −0.24 eV per atom, at 298 K, taken here to be of the form with space group F-43m (quoted by Stevanović et al., Physical Review B, 2012). Measured enthalpies take mercury as liquid, and the calculation as solid.", "The measured spin–orbit splitting of the valence-band top is 0.38 eV (quoted by Cardona et al., arXiv:0908.2634, 2009).", "The measured bulk modulus is 51.6 GPa, from the elastic constants (quoted by Kozlenko et al., arXiv:cond-mat/0209548, 2002).", "The measured isotropic shear modulus is 14.8 GPa (quoted by Toher et al., arXiv:1611.05714, 2016).", "The measured isotropic Poisson's ratio is 0.361 (quoted by Toher et al., arXiv:1611.05714, 2016).", "The measured hardness is 0.275 GPa, a mean Vickers hardness, under 0.98 N, by microindentation, on grains of the natural mineral (Young, thesis, 1961).", "The measured Debye temperature is 151 K, from elastic constants at 0 K (Lehoczky et al., Physical Review, 1969).", "The measured melting point is 1072 K (quoted by Adachi, Properties of Semiconductor Alloys, 2009).", "The measured standard entropy is 49.2 ± 1.5 J/(K·mol of atoms), at 298.15 K (quoted by Berner, TM-44-14-07, 2014).", "The measured highest Raman-active phonon that isn't an LO mode is 133 cm⁻¹, at 90 K, by Raman scattering, on a single crystal (quoted by Cardona et al., arXiv:0908.2634, 2009).", "The measured static permittivity is 25.6 (quoted by Salehi and Anis Hoseini, Journal of Optoelectronical Nanostructures, 2019).", "The measured electron mobility is 18500 cm²/(V s) (quoted on the web site oreilly.com).", "The measured elastic constants are C₁₁ = 59.5 GPa, C₁₂ = 43.1 GPa and C₄₄ = 22 GPa, at 300 K, by pulse-echo sound-velocity measurements (Lehoczky et al., Physical Review, 1969).", "A measured enthalpy of formation is usually for about 298 K, and from the elements in their standard states. It includes zero-point motion and the heat that the compound and its elements take up from 0 K, which a calculated formation energy leaves out.", "Measured: band gap 0.0 eV (zero-gap material).", "Measured: cohesive energy 1.82 eV per atom (298 K).", "Measured: cohesive energy 344 kJ/mol (heats of formation).", "Measured: density 8.24 g/cm³ (zincblende, calculated from unit cell).", "Measured: density 8.25 g/cm³ (300 K).", "Measured: density 8.21 g/cm³ (cubic, 298 K).", "Measured: formation enthalpy -59.5 kJ/mol, or -0.308 eV/atom (298 K).", "Measured: formation enthalpy -10.4 kcal/mol (298 K).", "Measured: formation enthalpy -59.413 kJ/mol, or -0.30789 eV/atom (sphalerite, 298 K).", "Measured: volume 27.98 Å³/atom (diffraction).", "Measured: volume 28.07 Å³/atom (diffraction)."], "notes_on_the_results": {"notes": ["The states at the Fermi level are averaged over about 0.1 eV. The mesh of k-points doesn't resolve so few, so they and the Sommerfeld coefficient are only rough.", "Through its 4 Se, Hg shares corners with 12 Hg (Hg–Se–Hg 109°).", "The formation energy is relative to solid Hg and trigonal Se.", "The crystal lies 24 meV per atom above another structure of this formula, one from the Materials Project in space group P3_221. That structure has a formation energy of −0.254 eV per atom and 26.2 Å³ per atom, and is listed with 6 atoms in its primitive cell. On its own mesh of k-points, that structure's gap is 1.1 eV in r²SCAN+rVV10. The Materials Project or the COD lists a sample in that space group.", "The relaxed crystal is itself among the listed phases, one from the Materials Project, and the Materials Project or the COD lists a sample in its space group.", "This formula's usual form at room temperature is the crystal's own structure, though that isn't the lowest in this calculation.", "No lower state came from starting with parallel spins.", "Any gap is under 0.05 eV, as the valence and conduction bands touch or nearly do. They are at most 0.01 eV apart.", "With spin–orbit coupling it has no gap, as the valence and conduction bands touch. Without it there is none, as they touch.", "Its bands, in r²SCAN+rVV10, touch or overlap only slightly, and that functional can close a real gap."]}, "run_times": {"relaxation_and_ground_state": ["The learned potential PET-MAD, first guess at the structure, which DFT may not use (2 atoms): 10 s on 4 vCPUs (Intel Xeon).", "Our DFT code, r²SCAN+rVV10 single point, 4 runs (2 atoms): from 5 s (6×6×6 k-mesh, spin-polarised) to 7 s (1,024 k-points, spin-polarised, light settings) on 4 vCPUs (AMD EPYC), summing to 22 s.", "Our DFT code, r²SCAN+rVV10 relaxation, 2 runs (2 atoms): 11 s (12×12×12 k-mesh, 5 steps) and 12 s (15×15×15 k-mesh, 3 steps) on 4 vCPUs (AMD EPYC).", "Our DFT code, r²SCAN+rVV10 single point with band energies, 3 runs (2 atoms, 9×9×9 k-mesh): from 5 s (bands at 2 k-points) to 9 s (bands at 413 k-points) on 4 vCPUs (AMD EPYC), summing to 21 s.", "Our DFT code, r²SCAN+rVV10 single point with density of states (2 atoms, 13×13×13 k-mesh): 7 s on 4 vCPUs (AMD EPYC).", "Our DFT code, r²SCAN+rVV10+SOC single point with density of states (2 atoms, 13×13×13 k-mesh): 27 s on 4 vCPUs (AMD EPYC).", "Our DFT code, r²SCAN+rVV10+SOC single point with band energies (2 atoms, 13×13×13 k-mesh, bands at 7 k-points): 14 s on 4 vCPUs (AMD EPYC).", "Together these used 8.3 vCPU-minutes."]}}